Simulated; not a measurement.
{"formula": "Ba3V2O7", "space_group": "I4/mmm", "property": "infrared spectrum", "method": {"name": "r²SCAN+U (U = 1 eV on V), from the harmonic vibrations at Γ and the Born charges, with those charges from Berry phases, and with the electronic permittivity in PBEsol+U (U = 2.4 eV on V)", "program": "dft", "known_error": "In our tests of r²SCAN on 200 measured infrared and Raman lines of 41 crystals, half of the frequencies were within 1.6% and nine in ten within 7%, soft ones worst, but no intensity was compared with a measurement; none of those tests was on a magnet."}, "notes": ["By symmetry, the optical modes are 4A1g + B1g + 5Eg, seen in Raman spectra alone; 5A2u + 6Eu, seen in infrared spectra alone; and B2u, seen in neither.", "The magnetic order has less symmetry than the atoms, and the modes are averaged over its domains, so any splitting that it causes is left out.", "The lines are at their harmonic, transverse frequencies, and a negative one is imaginary. Stability away from Γ wasn't calculated. Intensities are areas, averaged over directions and for a mole of the formula as it's written. A relative one has the largest as 100, and is null where symmetry forbids the line. Brackets give the direction of the field that is absorbed. Only the main shares of the kinetic energy are given. A line with no motion named may still stretch bonds.", "The remaining notes are on the crystal's structure and ground state.", "r²SCAN+U can choose the wrong magnetic order, or give one to a crystal that really has none.", "A U can give moments to a compound with one d electron that really has none, as it does the metal SrVO₃, and VO₂, whose ions really pair."], "caution": "Some of these results are doubtful; see the notes after them.", "structure": {"cell": {"a": 4.03, "c": 20.74}, "sites": [["Ba", "2a", 0, 0, 0], ["Ba", "4e", 0, 0, 0.1796], ["V", "4e", 0, 0, 0.4054], ["O", "2b", 0, 0, 0.5], ["O", "4e", 0, 0, 0.3169], ["O", "8g", 0, 0.5, 0.0938]], "relaxed_in": "r²SCAN+U (U = 1 eV on V)", "starting_structure": "a calculated one from the Open Quantum Materials Database"}, "values": {"infrared_active_lines": 11, "strongest_line_cm-1": null, "as_calculated_for_the_unstable_structure": {"strongest_line_cm-1": null, "its_intensity_km_per_mol": null, "total_intensity_km_per_mol": 17821, "highest_polar_longitudinal_frequency_cm-1": 658, "lines": [{"frequency_cm-1": -93, "symmetry": "Eu (⊥ c)", "relative_intensity": 100, "raman_active": false, "kinetic_energy": "O 63%, V 36%", "motion": "stretches V–O"}, {"frequency_cm-1": 41, "symmetry": "Eg", "relative_intensity": null, "raman_active": true, "kinetic_energy": "V 58%, Ba 29%", "motion": "stretches V–O"}, {"frequency_cm-1": 97, "symmetry": "Eg", "relative_intensity": null, "raman_active": true, "kinetic_energy": "Ba 55%, O 36%"}, {"frequency_cm-1": 102, "symmetry": "Eu (⊥ c)", "relative_intensity": 2, "raman_active": false, "kinetic_energy": "Ba 98%"}, {"frequency_cm-1": 128, "symmetry": "A1g", "relative_intensity": null, "raman_active": true, "kinetic_energy": "Ba 91%"}, {"frequency_cm-1": 147, "symmetry": "A2u (∥ c)", "relative_intensity": 2, "raman_active": false, "kinetic_energy": "Ba 97%"}, {"frequency_cm-1": 181, "symmetry": "Eu (⊥ c)", "relative_intensity": 4, "raman_active": false, "kinetic_energy": "V 38%, Ba 35%, O 27%"}, {"frequency_cm-1": 183, "symmetry": "A2u (∥ c)", "relative_intensity": 4, "raman_active": false, "kinetic_energy": "V 34%, Ba 34%, O 32%"}, {"frequency_cm-1": 190, "symmetry": "Eg", "relative_intensity": null, "raman_active": true, "kinetic_energy": "O 59%, V 25%, Ba 16%"}, {"frequency_cm-1": 246, "symmetry": "A1g", "relative_intensity": null, "raman_active": true, "kinetic_energy": "V 60%, O 33%"}, {"frequency_cm-1": 296, "symmetry": "Eu (⊥ c)", "relative_intensity": 9, "raman_active": false, "kinetic_energy": "O 97%"}, {"frequency_cm-1": 322, "symmetry": "Eg", "relative_intensity": null, "raman_active": true, "kinetic_energy": "O 97%"}, {"frequency_cm-1": 327, "symmetry": "B2u", "relative_intensity": null, "raman_active": false, "kinetic_energy": "O 100%"}, {"frequency_cm-1": 334, "symmetry": "Eu (⊥ c)", "relative_intensity": 10, "raman_active": false, "kinetic_energy": "O 96%"}, {"frequency_cm-1": 347, "symmetry": "B1g", "relative_intensity": null, "raman_active": true, "kinetic_energy": "O 100%"}, {"frequency_cm-1": 369, "symmetry": "A2u (∥ c)", "relative_intensity": 56, "raman_active": false, "kinetic_energy": "O 53%, V 44%", "motion": "stretches V–O"}, {"frequency_cm-1": 439, "symmetry": "Eg", "relative_intensity": null, "raman_active": true, "kinetic_energy": "O 95%", "motion": "stretches V–O"}, {"frequency_cm-1": 462, "symmetry": "Eu (⊥ c)", "relative_intensity": 2, "raman_active": false, "kinetic_energy": "O 97%", "motion": "stretches V–O"}, {"frequency_cm-1": 468, "symmetry": "A2u (∥ c)", "relative_intensity": 0, "raman_active": false, "kinetic_energy": "O 96%"}, {"frequency_cm-1": 479, "symmetry": "A1g", "relative_intensity": null, "raman_active": true, "kinetic_energy": "O 90%"}, {"frequency_cm-1": 640, "symmetry": "A2u (∥ c)", "relative_intensity": 0, "raman_active": false, "kinetic_energy": "O 99%", "motion": "stretches V–O"}, {"frequency_cm-1": 652, "symmetry": "A1g", "relative_intensity": null, "raman_active": true, "kinetic_energy": "O 71%, V 28%", "motion": "stretches V–O"}]}}, "ground_state": {"method": "r²SCAN+U", "program": "dft", "energy_above_hull_meV_per_atom": 52, "magnetic_order": "antiferromagnetic"}, "notes_on_the_results": {"notes": ["HSE06 gave no electronic permittivity. The electrons did not reach self-consistency. So PBEsol stood in for HSE06, with a U of 2.4 eV on V. In our tests PBEsol+U's value was 8 to 34% above HSE06's in seven magnets, and 81% in one with a narrow gap, so it doesn't compare well with another crystal's in HSE06.", "The mode at 93i cm⁻¹ would give the strongest line if its frequency were real. No line or strength counts as a value, since the structure is unstable.", "The Born charges, as means over directions and each element's atoms, are 2.75 for Ba, 6.03 for V and −2.90 for O.", "An imaginary frequency means that in r²SCAN+U the crystal would distort along that vibration. Moving the atoms along the vibration at 93i cm⁻¹ would lower the space group to Imm2 or Fmm2, or further, depending on how its components are combined.", "The remaining notes are on the crystal's structure and ground state.", "The lowest calculated mixture of competing phases rests on the fitted energy of V, with which that metal's compounds are usually off by 0.1 eV for each of its atoms, and seldom by over 0.3. Alloys and other metal-rich compounds of V are left out in r²SCAN+U, and one of them might lower the mixture."]}, "run_times": {"this_property": ["r²SCAN+U finite-difference Γ-point phonons with their ground state (24 atoms, 128 k-points, spin-polarised): 53 min on 16 vCPUs (AMD EPYC).", "r²SCAN+U single point with Berry-phase polarisation, 11 runs (24 atoms, 7×7×7 k-mesh, spin-polarised): 3.0 to 6.6 min each on 16 vCPUs (AMD EPYC), summing to 47 min.", "r²SCAN+U single point with Berry-phase polarisation, 6 runs (24 atoms, 7×7×7 k-mesh, spin-polarised): 7.2 to 8.5 min each on 32 vCPUs (AMD EPYC), summing to 47 min.", "HSE06 single point, with its SCF unconverged, 2 runs (24 atoms, 32 k-points, spin-polarised): 87 s to 2.6 min each on 16 vCPUs (AMD EPYC).", "PBEsol+U single point, 4 runs (24 atoms, spin-polarised): from 8 s (24 k-points, light settings) to 13 s (32 k-points) on 4 vCPUs (AMD EPYC), summing to 42 s.", "PBEsol+U single point (24 atoms, 128 k-points, spin-polarised): 11 s on 16 vCPUs (AMD EPYC).", "PBEsol+U search for the lowest filling of the orbitals, 2 runs (24 atoms, 15 k-points, spin-polarised, light settings): 4 to 75 s each on 4 vCPUs (AMD EPYC).", "PBEsol+U single point with band energies, 3 runs (24 atoms, 128 k-points, spin-polarised): from 10 s (bands at 30 k-points) to 22 s (bands at 83 k-points) on 16 vCPUs (AMD EPYC), summing to 48 s.", "PBEsol+U DFPT permittivity and Born charges with their ground state (24 atoms, 128 k-points, 256-point k-mesh for the field's response in a reduced basis, spin-polarised): 6.2 min on 32 vCPUs (AMD EPYC).", "Together these used 57 vCPU-hours."]}}